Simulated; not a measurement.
{"film": "amorphous InGaZnO₄", "defect": "an oxygen vacancy", "method": "Plane-wave PAW DFT in VASP 6.6.1, with the potentials In_d, Ga_d_GW, Zn, O and H, at 450 eV, in a periodic amorphous cell of about 72 metal atoms, made self-consistent at the one k-point (¼, ¼, ¼). Each run begins with a rough one in PBEsol, which in a charged cell gives a BRMIX warning, as it starts from neutral atoms. Every run is a single point at a structure that r²SCAN relaxed in our DFT code, in a cell that a learned potential had quenched. A defect's structure is a minimum from a search about one site. It needn't be the lowest there, nor its charge the stable one. The cell has one defect for about 100 O, and a uniform background cancels any charge. Its O are matched to the perfect film's by the least movement, which also names any vacant site, and a distance from the defect is from the nearest of that site and its H. The O K edge is the absorption of X-rays by one O's 1s electron, in the dipole approximation, as the mean of three polarisations. The cell is made self-consistent, without spin, with a whole 1s electron or half of one taken from that O and from the cell, in the meta-GGA r²SCAN or LAK. With that density held, the empty levels are found at four special k-points. A line's energy is its level, plus the cost in total energy of the whole hole in the same functional, plus one constant for each method, which puts crystalline ZnO's highest peak at 537.6 eV, the median of seven published spectra, which span 1.1 eV. Lines are Gaussians, 1 eV wide at half height, and there are no vibrations or excitations of a second electron. Everything is for 528 to 548 eV. The edge is where the cross-section first reaches 0.25 Mb, the mean energy is weighted by it, and a peak is a maximum that stands out by 3% of the highest. An initial-state shift is the depth of r²SCAN's 1s level with no hole, less the mean in the perfect cell. For that, the levels of the half of the atoms that lie furthest from the defect are aligned with the perfect cell's. The O is the hydroxyl's, or at a vacancy the one within 4 Å whose level the vacancy changes most, up or down. It's compared with the O at the same site of the perfect film. A film's spectrum would be the mean over all its O. The initial-state shifts aren't corrected for the charged defect's periodic images or background. In, Ga and Zn count as bonded to O within 2.65, 2.35 and 2.5 Å, and to H within 2.45, 2.2 and 2.25, and H to O within 1.3.", "film's_making": "The film is modelled by 8 cubic, periodic and stoichiometric cells of 168 atoms, with no surface and no hydrogen of their own. A learned potential cooled each from a melt, at 10 K/ps from 1,900 to 700 K, at no pressure. r²SCAN relaxed the cells to zero pressure, though a cube keeps a shear stress of about 1 GPa, and aged them: it put a vacancy (neutral, and +2) or a proton at each O, or a hydride beside each metal atom, relaxed, undid that and relaxed again, and kept any form that was over 0.04 eV lower with no O–O or metal–metal bond. A wider search can still find lower ones. A sputtered or ALD film isn't made so, and its structure may differ.", "known_errors": "At three sites in r²SCAN with a whole hole, a 3×3×3 mesh in place of the four k-points changed the cross-section by 1% on average, and moved the edge and peaks by at most 0.1 eV, though a faint peak can come or go. No larger cell was tried, and no second code has repeated a spectrum.", "lab_check": "Six measured peaks of crystalline β-Ga₂O₃, In₂O₃ and Mg(OH)₂ were compared with our nearest ones. On the scale that we had fixed beforehand, from the highest peaks of ZnO and MgO, r²SCAN's with a whole hole were 1.0 eV off on average, or 30% of the peaks' spacing, which misses our bar of 15%. That matched different peaks of MgO, so after seeing the spectra we set the scale here on ZnO alone. On it the miss is 0.5 eV (15%) with a whole hole in either functional, which is no fresh test. Half a hole does as well on the oxides, but gives no separate first peak in the hydroxide. The heights weren't checked, and we found no measured spectrum of a film like these or of a defect.", "series": "O K edges: oxygen vacancies in amorphous InGaZnO₄", "cell": {"name": "cell 6, site 73", "atoms_with_no_defect": "In24 Ga24 Zn24 O96", "side_Å": 12.75, "film's_density_g/cm³": 5.84}, "charge": "+2", "metals_about_the_vacant_site_in_the_perfect_film": "In3Ga", "atoms_within_4_Å_of_the_defect_or_described_below,_by_their_numbers_in_this_cell,_xyz_in_Å": "the vacant site: 0.00 0.00 0.00; O 154: 1.87 0.73 -0.31; Ga 32: -1.99 -0.08 0.89; In 12: 1.74 -1.32 -0.04; In 0: 0.26 2.23 -0.59; O 163: -1.65 1.63 0.30; O 157: -2.28 -0.65 -0.90; In 9: -0.69 -0.66 -2.42; O 138: -0.34 1.33 -2.43; O 152: 1.18 -1.56 -2.11; O 133: -1.33 -0.89 2.39; O 116: 1.75 -1.19 2.07; O 149: 0.55 -3.10 0.27; Ga 41: 0.19 -1.74 2.97; O 110: 0.76 1.87 2.98; O 93: 1.95 3.19 0.20; Zn 65: -3.28 1.25 -1.39; O 144: -1.38 -2.72 -2.31; Ga 24: 3.40 1.86 -0.64; Ga 30: -2.87 -2.45 -1.24", "O": "atom 157", "is": "the most changed O within 4 Å", "neighbours_(and_how_many_O_each_metal_has)": "Ga at 1.89 Å (4 O), Ga at 1.92 Å (4 O), In at 2.20 Å (5 O), Zn at 2.20 Å (5 O)", "from_the_defect_Å": 2.54, "in_the_perfect_film": "Ga at 1.88 Å (4 O), Ga at 2.01 Å (5 O), Zn at 2.08 Å (5 O), In at 2.19 Å (6 O)", "moved_from_there_Å": 0.19, "initial-state_shift_in_r²SCAN_eV": 1.29, "of_which_the_change_from_the_perfect_film_eV": 0.76, "absorption_in_the_perfect_film": {"cross-section_in_Mb_at_every_0.5_eV_from_528_eV": {"r²SCAN, whole hole": "0.00 0.00 0.00 0.00 0.00 0.00 0.01 0.03 0.10 0.23 0.51 0.91 1.11 1.10 1.08 1.00 0.86 0.70 0.56 0.50 0.54 0.65 0.71 0.70 0.68 0.62 0.57 0.57 0.57 0.53 0.52 0.54 0.53 0.48 0.42 0.37 0.35 0.36 0.35 0.33 0.31", "r²SCAN, half a hole": "0.00 0.00 0.00 0.00 0.00 0.00 0.02 0.07 0.14 0.27 0.47 0.73 0.96 1.07 1.13 1.17 1.09 0.84 0.67 0.63 0.67 0.75 0.77 0.81 0.80 0.76 0.75 0.75 0.70 0.65 0.66 0.70 0.70 0.62 0.51 0.45 0.44 0.43 0.40 0.36 0.38", "LAK, whole hole": "0.00 0.00 0.00 0.00 0.00 0.00 0.01 0.04 0.12 0.27 0.58 0.93 1.05 1.04 1.04 0.96 0.83 0.66 0.53 0.48 0.52 0.61 0.66 0.66 0.64 0.58 0.54 0.54 0.57 0.54 0.52 0.55 0.54 0.48 0.42 0.37 0.34 0.35 0.34 0.32 0.30"}, "peaks_in_eV_(and_Mb)": {"r²SCAN, whole hole": "534.1 (1.12), 539.0 (0.71)", "r²SCAN, half a hole": "535.5 (1.17), 539.7 (0.81), 543.8 (0.71)", "LAK, whole hole": "534.0 (1.05), 539.0 (0.66), 542.0 (0.57)"}, "edge_eV": {"r²SCAN, whole hole": 532.54, "r²SCAN, half a hole": 532.43, "LAK, whole hole": 532.45}, "mean_energy_eV": {"r²SCAN, whole hole": 538.96, "r²SCAN, half a hole": 539.27, "LAK, whole hole": 538.94}}, "absorption_with_the_defect": {"cross-section_in_Mb_at_every_0.5_eV_from_528_eV": {"r²SCAN, whole hole": "0.00 0.00 0.00 0.00 0.00 0.00 0.01 0.05 0.11 0.24 0.61 1.02 1.15 1.09 1.04 0.89 0.78 0.83 0.85 0.75 0.61 0.55 0.58 0.59 0.56 0.57 0.53 0.46 0.41 0.39 0.39 0.41 0.43 0.45 0.46 0.44 0.41 0.40 0.40 0.40 0.38", "r²SCAN, half a hole": "0.00 0.00 0.00 0.00 0.00 0.00 0.02 0.08 0.17 0.32 0.61 0.87 0.96 1.03 1.06 0.98 1.02 1.07 1.04 0.92 0.76 0.70 0.73 0.71 0.73 0.72 0.64 0.57 0.52 0.48 0.47 0.49 0.51 0.54 0.55 0.51 0.49 0.49 0.48 0.45 0.42", "LAK, whole hole": "0.00 0.00 0.00 0.00 0.00 0.00 0.02 0.07 0.13 0.30 0.70 1.03 1.08 1.01 0.97 0.85 0.78 0.83 0.81 0.69 0.57 0.51 0.55 0.55 0.52 0.53 0.50 0.44 0.39 0.37 0.39 0.42 0.44 0.45 0.46 0.45 0.42 0.39 0.39 0.38 0.37"}, "peaks_in_eV_(and_Mb)": {"r²SCAN, whole hole": "533.9 (1.15), 536.8 (0.85), 539.3 (0.59), 545.0 (0.46)", "r²SCAN, half a hole": "534.8 (1.06), 536.5 (1.08), 544.8 (0.55)", "LAK, whole hole": "533.8 (1.09), 536.7 (0.84), 539.3 (0.56), 545.0 (0.46)"}, "edge_eV": {"r²SCAN, whole hole": 532.51, "r²SCAN, half a hole": 532.3, "LAK, whole hole": 532.41}, "mean_energy_eV": {"r²SCAN, whole hole": 538.81, "r²SCAN, half a hole": 539.06, "LAK, whole hole": 538.78}}, "change_from_the_perfect_film_eV": {"edge": {"r²SCAN, whole hole": -0.03, "r²SCAN, half a hole": -0.13, "LAK, whole hole": -0.03}, "mean energy": {"r²SCAN, whole hole": -0.14, "r²SCAN, half a hole": -0.21, "LAK, whole hole": -0.16}}, "run_times": ["r²SCAN ground state, with core levels and field gradients, in VASP, 2 runs (167 to 168 atoms): 497 to 796 s each on 16 vCPUs (Intel Xeon).", "r²SCAN single point with a core hole, and its absorption at that density, in VASP, 2 runs (167 to 168 atoms): 1,784 to 2,361 s each on 16 vCPUs (Intel Xeon).", "r²SCAN single point with half a core hole, and its absorption at that density, in VASP, 2 runs (167 to 168 atoms): 1,804 to 2,011 s each on 16 vCPUs (AMD EPYC, Intel Xeon).", "LAK single point with a core hole, and its absorption at that density, in VASP, 2 runs (167 to 168 atoms): 2,842 to 2,869 s each on 16 vCPUs (AMD EPYC).", "LAK ground state, with core levels and field gradients, in VASP, 2 runs (167 to 168 atoms): 847 to 966 s each on 16 vCPUs (AMD EPYC)."]}